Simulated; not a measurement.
{"formula": "SrZr(AsO4)2", "space_group": "C2/m", "property": "band gap under pressure", "method": {"name": "r²SCAN, from cells of slightly less and more volume with the shape and atoms relaxed, at 0 K", "program": "dft", "known_error": "In our tests of r²SCAN on nine mostly stiff crystals without moments, the gap's dE/d ln V was on average 1.0 eV from the measured one and its dE/dP 7 meV per GPa, though a soft crystal's error per GPa can be many times that."}, "notes": ["The remaining notes are on the crystal's structure and ground state.", "The gap in r²SCAN is typically 20 to 30% too narrow, by our tests."], "structure": {"cell": {"a": 8.453, "b": 5.604, "c": 7.6, "beta": 92.16}, "sites": [["Sr", "2a", 0, 0, 0], ["Zr", "2c", 0, 0, 0.5], ["As", "4i", 0.3668, 0, 0.7289], ["O", "4i", 0.2377, 0, 0.5549], ["O", "4i", 0.2931, 0, 0.9268], ["O", "8j", 0.0197, 0.2511, 0.2941]], "relaxed_in": "r²SCAN", "starting_structure": "a calculated one, made by putting other elements into a structure from the Materials Project or the Crystallography Open Database and relaxing it with the learned potential PET-OMat"}, "values": {"gap_slope_with_pressure_meV_per_GPa": 28.2, "gap_slope_with_log_volume_eV": -1.3, "least_direct_gap_slope_with_log_volume_eV": -1.3, "hydrostatic_bulk_modulus_GPa": 46.2}, "ground_state": {"method": "r²SCAN", "program": "dft", "energy_above_hull_meV_per_atom": 14, "band_gap_eV": 4.19, "magnetic_order": "none"}, "notes_on_the_results": {"notes": ["With 2% less and more volume (steps of 0.02 in ln V), and the shape and atoms relaxed, the pressure changes by +0.95 and −0.90 GPa, which is a bulk modulus of 46.2 GPa. Each 1% of volume changes a by 0.62%, b by 0.07% and c by 0.29%, and the angles too.", "The r²SCAN gap changes by +27 meV when squeezed and by −25 meV when stretched, so dE/d ln V is −1.30 eV and dE/dP is 28.2 meV per GPa.", "The gap stays direct, so the least direct gap has nearly the same slope."]}, "run_times": {"this_property": ["r²SCAN relaxation in a fixed cell, 9 runs (12 atoms, 240 k-points): from 7 s (1 step) to 19 s (7 steps) on 16 vCPUs (AMD EPYC), summing to 1.9 min.", "r²SCAN single point with band energies, 3 runs (12 atoms): from 8 s (48 k-points, bands at 49 k-points) to 10 s (63 k-points, bands at 54 k-points) on 4 vCPUs (AMD EPYC), summing to 27 s.", "Together these used 33 vCPU-minutes."]}}